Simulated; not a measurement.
{"formula": "BaZnBe2O4", "space_group": "P-62c", "property": "effective masses", "method": {"name": "r²SCAN without spin–orbit coupling or phonons, as the bare bands' conductivity masses, averaged over each edge's carriers at 300 K", "program": "The DFT code and BoltzTraP2 26.3.1", "known_error": "In our tests against HSE06 with spin–orbit coupling, r²SCAN's mean masses were 8% off for the electrons of 12 semiconductors and 13% off for the holes of nine, which were mostly too light."}, "notes": ["A carrier's mass is the harmonic mean over directions.", "The distance to the next band is the least at one k-point, among the states within 0.1 eV of the edge.", "The remaining notes are on the crystal's structure and ground state.", "The gap in r²SCAN is typically 20 to 30% too narrow, by our tests."], "structure": {"cell": {"a": 4.922, "c": 9.194}, "sites": [["Ba", "2c", "1/3", "2/3", 0.25], ["Zn", "2a", 0, 0, 0], ["Be", "4f", "1/3", "2/3", 0.574], ["O", "2d", "2/3", "1/3", 0.25], ["O", "6g", 0.3806, 0, 0]], "relaxed_in": "r²SCAN", "starting_structure": "a calculated one, made by putting other elements into a structure from the Materials Project or the Crystallography Open Database and relaxing it with the learned potential PET-OMat"}, "values": {"electron_mass_mₑ": 0.59, "electron_masses_by_direction_mₑ": {"in the ab plane": 0.48, "along c": 1.0}, "electron_density_of_states_mass_mₑ": 0.6, "effective_density_of_conduction_states_at_300_K_per_cm3": 1.2e+19, "conduction_bottom_at": "Γ", "distance_to_the_next_conduction_band_eV": 0.25, "hole_mass_mₑ": 1.5, "hole_masses_by_direction_mₑ": {"in the ab plane": 1.4, "along c": 1.8}, "hole_density_of_states_mass_mₑ": 2.3, "effective_density_of_valence_states_at_300_K_per_cm3": 8.7e+19, "valence_top_at": "Γ", "distance_to_the_next_valence_band_eV": 0.0}, "ground_state": {"method": "r²SCAN", "program": "dft", "energy_above_hull_meV_per_atom": 41, "magnetic_order": "none"}, "notes_on_the_results": {"notes": ["Two bands meet at the valence top, to within 5 meV."]}, "run_times": {"this_property": ["r²SCAN single point with band energies, 3 runs (16 atoms, 75 k-points): from 25 s (bands at 36 k-points) to 33 s (bands at 41 k-points) on 4 vCPUs (Intel Xeon), summing to 90 s.", "r²SCAN single point with band energies, 2 runs (16 atoms, 75 k-points, bands at 320 k-points): 16 to 25 s each on 16 vCPUs (Intel Xeon).", "BoltzTraP2, band interpolation and Boltzmann transport (16 atoms, 8 bands, 126 irreducible k-points): 6 s on 4 vCPUs (AMD EPYC).", "Together these used 17 vCPU-minutes."]}}